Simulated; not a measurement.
{"series": "COOH*, on the clean faces of conductors", "what_changes": "the face", "about": "These values are gathered from the members' own records, and the series may have further members that aren't given here. A pair of members is compared in the methods that have both. The methods disagree on it if two put it in opposite orders, each by more than any stated margin, and it's otherwise too close to tell if one is within that margin. Signs are counted likewise. A percentage is null where the mean size is within the margin. Agreement between methods doesn't show that they're right.", "quantities": [{"quantity": "the energy of 2 H2O(g) + CH4(g) → COOH* + 3.5 H2(g), in eV", "methods_and_checks": ["Plane-wave PAW DFT. rev-vdW-DF2 made the structures and vibrations, from starts that learned potentials proposed, and r²SCAN+rVV10, optB88-vdW and RPBE are single points on those structures. optB88-vdW is close kin to rev-vdW-DF2, so their agreement shows little, and RPBE has no dispersion, so it binds large fragments too weakly. A star marks what is adsorbed. Each fragment is alone in its cell on a clean face, where a film that grows is crowded and rough. Energies are electronic, with no zero-point energy unless they say so. Against 9 binding energies of H, O and small molecules on Ru, Rh and Ir, derived from measurements, the mean absolute error was 0.33 eV (29% of the mean size) in rev-vdW-DF2, 0.49 (43%) in r²SCAN+rVV10, 0.33 (29%) in optB88-vdW and 0.29 (25%) in RPBE. In rev-vdW-DF2, all of them were too strong. RPBE's error is mostly that of NH₃ and two alkanes, which it binds too weakly or not at all. In rev-vdW-DF2, 7 differences between them of over 0.2 eV (0.61 on average) were 25% off, and 100% had the right sign. So rev-vdW-DF2 missed our pass mark (0.2 eV and 25%, with differences under 50% off and 85% right in sign). Trends between faces are barely tested. No measured case had a halogen, a precursor or a large ligand, or was on Mo or a compound."], "members": [{"member": "Al₃Sc(111)", "rev-vdW-DF2": 1.18, "r²SCAN+rVV10": 1.34, "optB88-vdW": 1.05, "RPBE": 2.06}, {"member": "Al₃Ta(110)", "rev-vdW-DF2": 1.18, "r²SCAN+rVV10": 1.42, "optB88-vdW": 1.04, "RPBE": 1.79}, {"member": "Al₃Ti(110)", "rev-vdW-DF2": 1.42, "r²SCAN+rVV10": 1.63, "optB88-vdW": 1.28, "RPBE": 2.04}, {"member": "C49-TiSi₂(021)", "rev-vdW-DF2": 1.06, "r²SCAN+rVV10": 1.23, "optB88-vdW": 0.97, "RPBE": 1.87}, {"member": "C54-TiSi₂(111)", "rev-vdW-DF2": 1.74, "r²SCAN+rVV10": 2.01, "optB88-vdW": 1.64, "RPBE": 2.57}, {"member": "C54-TiSi₂(131)", "rev-vdW-DF2": 0.62, "r²SCAN+rVV10": 0.78, "optB88-vdW": 0.54, "RPBE": 1.63}, {"member": "Co(0001)", "rev-vdW-DF2": 1.43, "r²SCAN+rVV10": 1.58, "optB88-vdW": 1.37, "RPBE": 2.38}, {"member": "CoAl(110)", "rev-vdW-DF2": 0.88, "r²SCAN+rVV10": 0.87, "optB88-vdW": 0.83, "RPBE": 1.8}, {"member": "CoSi(100)", "rev-vdW-DF2": 0.97, "r²SCAN+rVV10": 1.06, "optB88-vdW": 0.9, "RPBE": 1.73}, {"member": "CoSi₂(110)", "rev-vdW-DF2": 1.12, "r²SCAN+rVV10": 1.19, "optB88-vdW": 1.04, "RPBE": 1.89}, {"member": "CoSi₂(111)", "rev-vdW-DF2": 1.28, "r²SCAN+rVV10": 1.3, "optB88-vdW": 1.26, "RPBE": 2.07}, {"member": "CsCl-type RuSi(110)", "rev-vdW-DF2": 1.48, "r²SCAN+rVV10": 1.72, "optB88-vdW": 1.37, "RPBE": 2.27}, {"member": "Cu(111)", "rev-vdW-DF2": 2.14, "r²SCAN+rVV10": 2.19, "optB88-vdW": 2.04, "RPBE": 2.91}, {"member": "D0₂₃-ZrAl₃(110)", "rev-vdW-DF2": 0.82, "r²SCAN+rVV10": 1.01, "optB88-vdW": 0.68, "RPBE": 1.47}, {"member": "HfN(100)", "rev-vdW-DF2": 0.5, "r²SCAN+rVV10": 0.5, "optB88-vdW": 0.29, "RPBE": 1.18}, {"member": "HfSi(210)", "rev-vdW-DF2": 1.07, "r²SCAN+rVV10": 1.25, "optB88-vdW": 0.98, "RPBE": 2.08}, {"member": "Ir(100)", "rev-vdW-DF2": 0.81, "r²SCAN+rVV10": 0.85, "optB88-vdW": 0.75, "RPBE": 1.65}, {"member": "Ir(111)", "rev-vdW-DF2": 1.02, "r²SCAN+rVV10": 1.05, "optB88-vdW": 0.98, "RPBE": 1.9}, {"member": "Ir(211)", "rev-vdW-DF2": 0.61, "r²SCAN+rVV10": 0.66, "optB88-vdW": 0.56, "RPBE": 1.33}, {"member": "IrAl(110)", "rev-vdW-DF2": 0.81, "r²SCAN+rVV10": 0.91, "optB88-vdW": 0.73, "RPBE": 1.6}, {"member": "IrSi(011)", "rev-vdW-DF2": 0.76, "r²SCAN+rVV10": 0.74, "optB88-vdW": 0.75, "RPBE": 1.59}, {"member": "MnP-type RhSi(011)", "rev-vdW-DF2": 1.12, "r²SCAN+rVV10": 1.23, "optB88-vdW": 1.08, "RPBE": 1.98}, {"member": "Mo(110)", "rev-vdW-DF2": 0.56, "r²SCAN+rVV10": 0.6, "optB88-vdW": 0.51, "RPBE": 1.54}, {"member": "Mo(111)", "rev-vdW-DF2": 0.48, "r²SCAN+rVV10": 0.54, "optB88-vdW": 0.39, "RPBE": 1.34}, {"member": "Mo(321)", "rev-vdW-DF2": 0.37, "r²SCAN+rVV10": 0.41, "optB88-vdW": 0.31, "RPBE": 1.22}, {"member": "Mo₃Si(110)", "rev-vdW-DF2": 1.38, "r²SCAN+rVV10": 1.64, "optB88-vdW": 1.3, "RPBE": 2.16}, {"member": "Mo₅Si₃(110)", "rev-vdW-DF2": 1.13, "r²SCAN+rVV10": 1.37, "optB88-vdW": 1.02, "RPBE": 1.97}, {"member": "NbSi₂(10-12)", "rev-vdW-DF2": 1.22, "r²SCAN+rVV10": 1.41, "optB88-vdW": 1.14, "RPBE": 2.09}, {"member": "Ni(111)", "rev-vdW-DF2": 1.44, "r²SCAN+rVV10": 1.51, "optB88-vdW": 1.35, "RPBE": 2.29}, {"member": "NiAl(100)", "rev-vdW-DF2": 0.36, "r²SCAN+rVV10": 0.47, "optB88-vdW": 0.21, "RPBE": 1.08}, {"member": "NiAl(110)", "rev-vdW-DF2": 1.36, "r²SCAN+rVV10": 1.45, "optB88-vdW": 1.27, "RPBE": 2.17}, {"member": "NiSi(010)", "rev-vdW-DF2": 0.98, "r²SCAN+rVV10": 1.0, "optB88-vdW": 0.91, "RPBE": 1.85}, {"member": "NiSi(111)", "rev-vdW-DF2": 1.04, "r²SCAN+rVV10": 1.1, "optB88-vdW": 0.96, "RPBE": 1.82}, {"member": "NiSi₂(111)", "rev-vdW-DF2": 1.7, "r²SCAN+rVV10": 1.9, "optB88-vdW": 1.57, "RPBE": 2.27}, {"member": "Ni₂Al₃(10-11)", "rev-vdW-DF2": 0.5, "r²SCAN+rVV10": 0.64, "optB88-vdW": 0.35, "RPBE": 1.15}, {"member": "Pt(111)", "rev-vdW-DF2": 1.35, "r²SCAN+rVV10": 1.36, "optB88-vdW": 1.3, "RPBE": 2.22}, {"member": "PtSi(011)", "rev-vdW-DF2": 1.4, "r²SCAN+rVV10": 1.54, "optB88-vdW": 1.3, "RPBE": 1.92}, {"member": "Rh(100)", "rev-vdW-DF2": 0.93, "r²SCAN+rVV10": 0.92, "optB88-vdW": 0.89, "RPBE": 1.94}, {"member": "Rh(111)", "rev-vdW-DF2": 1.16, "r²SCAN+rVV10": 1.21, "optB88-vdW": 1.09, "RPBE": 2.01}, {"member": "Rh(211)", "rev-vdW-DF2": 0.97, "r²SCAN+rVV10": 1.05, "optB88-vdW": 0.89, "RPBE": 1.69}, {"member": "RhAl(110)", "rev-vdW-DF2": 1.06, "r²SCAN+rVV10": 1.19, "optB88-vdW": 0.99, "RPBE": 1.86}, {"member": "Ru(0001)", "rev-vdW-DF2": 1.01, "r²SCAN+rVV10": 1.11, "optB88-vdW": 0.96, "RPBE": 1.88}, {"member": "Ru(10-11)", "rev-vdW-DF2": 0.77, "r²SCAN+rVV10": 0.84, "optB88-vdW": 0.75, "RPBE": 1.81}, {"member": "Ru(10-15)", "rev-vdW-DF2": 0.77, "r²SCAN+rVV10": 0.87, "optB88-vdW": 0.69, "RPBE": 1.49}, {"member": "RuAl(100)", "rev-vdW-DF2": 0.82, "r²SCAN+rVV10": 1.13, "optB88-vdW": 0.66, "RPBE": 1.43}, {"member": "RuAl(110)", "rev-vdW-DF2": 0.96, "r²SCAN+rVV10": 1.1, "optB88-vdW": 0.91, "RPBE": 1.77}, {"member": "ScSi(010)", "rev-vdW-DF2": 0.62, "r²SCAN+rVV10": 0.81, "optB88-vdW": 0.44, "RPBE": 1.24}, {"member": "TaSi₂(10-12)", "rev-vdW-DF2": 1.12, "r²SCAN+rVV10": 1.27, "optB88-vdW": 1.04, "RPBE": 2.01}, {"member": "TiN(100)", "rev-vdW-DF2": 1.35, "r²SCAN+rVV10": 1.43, "optB88-vdW": 1.16, "RPBE": 2.07}, {"member": "Ti₅Si₃(0001)", "note": "It has no spin in r²SCAN+rVV10, which would make the slab a stronger magnet. Its energy includes rev-vdW-DF2's change with spin less the clean slab's, of -0.01 eV. It had the program's warning on its electronic state: unconfirmed state.", "rev-vdW-DF2": -0.01, "r²SCAN+rVV10": 0.18, "optB88-vdW": -0.03, "RPBE": 1.18}, {"member": "W(110)", "rev-vdW-DF2": 0.47, "r²SCAN+rVV10": 0.49, "optB88-vdW": 0.44, "RPBE": 1.41}, {"member": "ZrSi₂(021)", "rev-vdW-DF2": 0.91, "r²SCAN+rVV10": 1.06, "optB88-vdW": 0.82, "RPBE": 1.69}, {"member": "hexagonal MoSi₂(10-11)", "note": "It moves an atom of the slab by 0.85 Å, so it doesn't simply lie on the face as that was cut.", "rev-vdW-DF2": 1.19, "r²SCAN+rVV10": 1.27, "optB88-vdW": 1.1, "RPBE": 2.11}, {"member": "tetragonal MoSi₂(110)", "rev-vdW-DF2": 1.12, "r²SCAN+rVV10": 1.4, "optB88-vdW": 1.03, "RPBE": 1.93}, {"member": "tetragonal MoSi₂(112)", "rev-vdW-DF2": 1.45, "r²SCAN+rVV10": 1.61, "optB88-vdW": 1.39, "RPBE": 2.26}, {"member": "tetragonal WSi₂(112)", "rev-vdW-DF2": 1.29, "r²SCAN+rVV10": 1.41, "optB88-vdW": 1.24, "RPBE": 2.1}, {"member": "β-Mo₂N(001)", "rev-vdW-DF2": 0.37, "r²SCAN+rVV10": 0.43, "optB88-vdW": 0.28, "RPBE": 1.47}, {"member": "δ-Ni₂Si(100)", "rev-vdW-DF2": 1.23, "r²SCAN+rVV10": 1.33, "optB88-vdW": 1.17, "RPBE": 1.98}, {"member": "ε-TaN(10-11)", "rev-vdW-DF2": -0.4, "r²SCAN+rVV10": -0.42, "optB88-vdW": -0.51, "RPBE": 0.63}, {"member": "η₂-CuAl(001)", "rev-vdW-DF2": 0.74, "r²SCAN+rVV10": 0.94, "optB88-vdW": 0.55, "RPBE": 1.44}, {"member": "θ-CuAl₂(001)", "rev-vdW-DF2": 1.13, "r²SCAN+rVV10": 1.34, "optB88-vdW": 0.98, "RPBE": 1.77}, {"member": "θ-CuAl₂(101)", "rev-vdW-DF2": 1.31, "r²SCAN+rVV10": 1.37, "optB88-vdW": 1.21, "RPBE": 2.02}], "agreement": {"margin": 0.05, "all methods but RPBE": {"on_each_member's_sign": {"agree": 61, "disagree": 0, "too_close_to_tell": 1}, "on_each_pair's_order": {"agree": 1595, "disagree": 55, "too_close_to_tell": 241}}, "all methods": {"on_each_member's_sign": {"agree": 60, "disagree": 1, "too_close_to_tell": 1}, "on_each_pair's_order": {"agree": 1470, "disagree": 147, "too_close_to_tell": 274}}, "r²SCAN+rVV10 against rev-vdW-DF2": {"on_each_member's_sign": {"agree": 61, "disagree": 0, "too_close_to_tell": 1}, "on_each_pair's_order": {"agree": 1641, "disagree": 24, "too_close_to_tell": 226}, "mean_difference": 0.116, "mean_absolute_difference_as_percent_of_the_mean_size": 11.7, "mean_absolute_difference_in_changes_between_members_as_percent_of_their_mean_size": 20.4}, "optB88-vdW against rev-vdW-DF2": {"on_each_member's_sign": {"agree": 61, "disagree": 0, "too_close_to_tell": 1}, "on_each_pair's_order": {"agree": 1690, "disagree": 5, "too_close_to_tell": 196}, "mean_difference": -0.0882, "mean_absolute_difference_as_percent_of_the_mean_size": 8.8, "mean_absolute_difference_in_changes_between_members_as_percent_of_their_mean_size": 10.6}, "RPBE against rev-vdW-DF2": {"on_each_member's_sign": {"agree": 60, "disagree": 1, "too_close_to_tell": 1}, "on_each_pair's_order": {"agree": 1568, "disagree": 70, "too_close_to_tell": 253}, "mean_difference": 0.814, "mean_absolute_difference_as_percent_of_the_mean_size": 80.8, "mean_absolute_difference_in_changes_between_members_as_percent_of_their_mean_size": 31.7}}}]}